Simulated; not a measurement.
{"formula": "Ba5Sb2OSe", "space_group": "P4/mmm", "property": "surface energy and band edges", "of": {"face": "(1 0 1)", "termination": "half a plane of Ba2O, with Ba at 1.18 Å beneath it as cut"}, "method": {"name": "r²SCAN+rVV10 on a slab", "program": "dft"}, "notes": ["The cut leaves half of one plane on each side, and a face that ends in a whole plane can have very different values.", "The cut breaks 10.1 Ba–Sb (3.64 to 3.68 Å), 4.3 Ba–O (2.58 to 3.09 Å) and 2.9 Ba–Se (3.64 Å) bonds per nm², for the two new faces together.", "The slab is bare and stoichiometric. A learned potential (PET-OMat) chose its cut and starting positions, from which r²SCAN+rVV10 relaxed it, with its middle held.", "The values leave out spin–orbit coupling.", "The remaining notes are on the crystal's structure and ground state.", "Without spin–orbit coupling, a narrow gap in r²SCAN+rVV10 of a compound of Sb, Te, Hg or Tl can be too wide as well as too narrow.", "With spin–orbit coupling a gap in r²SCAN+rVV10 is usually too narrow, so it needn't be nearer the real one than the gap without."], "caution": "Some of these results are doubtful; see the notes after them.", "values": {"surface_energy_J_per_m2": null, "ionisation_energy_eV": null, "electron_affinity_eV": null}, "structure": {"cell": {"a": 5.152, "c": 12.444}, "sites": [["Ba", "1a", 0, 0, 0], ["Ba", "2e", 0, 0.5, 0.5], ["Ba", "2h", 0.5, 0.5, 0.2518], ["Sb", "2g", 0, 0, 0.2925], ["O", "1d", 0.5, 0.5, 0.5], ["Se", "1c", 0.5, 0.5, 0]], "relaxed_in": "r²SCAN+rVV10", "starting_structure": "a calculated one from the Alexandria database", "slab": {"atoms": 90, "thickness_A": 23.8, "surface_cell": {"a": 10.3, "b": 13.47, "gamma": 90.0}}}, "ground_state": {"method": "r²SCAN+rVV10", "program": "dft", "energy_above_hull_meV_per_atom": 51, "magnetic_order": "none"}, "notes_on_the_results": {"notes": ["More than 3.5 Å below the face, neighbouring atoms move 0.5 Å against each other as the slab relaxes, so it may no longer be a piece of this crystal. So its figures are unreliable, and none is given as a value."], "on_the_method": {"known_error": "None applies, since it gives no value."}}, "run_times": {"this_property": ["The learned potential PET-OMat, first guess at the structure, which DFT may not use (9 atoms): 8 s on 4 vCPUs (AMD EPYC).", "The learned potential PET-OMat, screening and relaxations of candidate slabs, 4 runs (at most 128 atoms): from 33 s (1 face) to 3.7 min (12 faces) on 16 vCPUs (AMD EPYC), summing to 6.1 min.", "r²SCAN+rVV10 single point, 8 runs: from 10 s (9 atoms, 108 k-points) to 53 s (18 atoms, 36 k-points, cell with vacuum) on 4 vCPUs (Intel Xeon), summing to 3.1 min.", "r²SCAN+rVV10 single point, 17 runs: from 11 s (9 atoms, 715 k-points) to 8.9 min (90 atoms, 33 k-points, cell with vacuum) on 16 vCPUs, summing to 43 min.", "r²SCAN+rVV10 relaxation in a fixed cell (9 atoms, 25 k-points, cell with vacuum, 4 steps): 20 s on 4 vCPUs (Intel Xeon).", "r²SCAN+rVV10 relaxation in a fixed cell, 8 runs (cell with vacuum): from 13 s (18 atoms, 25 k-points, 6 steps) to 9.2 min (90 atoms, 14 k-points, 7 steps) on 16 vCPUs, summing to 26 min.", "r²SCAN+rVV10 single point with band energies, 4 runs (cell with vacuum): from 46 s (18 atoms, 36 k-points, bands at 17 k-points) to 18 min (90 atoms, 33 k-points, bands at 13 k-points) on 16 vCPUs (Intel Xeon), summing to 39 min.", "r²SCAN+rVV10 single point with band energies (9 atoms, 64 k-points, bands at 1 k-point): 9 s on 4 vCPUs (Intel Xeon).", "HSE06 single point with band energies (9 atoms, 64 k-points, bands at 1 k-point): 26 s on 16 vCPUs (AMD EPYC).", "HSE06 single point (9 atoms, 16 k-points, cell with vacuum): 17 s on 16 vCPUs (Intel Xeon).", "Together these used 31 vCPU-hours.", "These runs were for 6 cuts of its faces together."]}}